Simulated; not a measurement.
{"title": "C₂H₄(g) → C₂H₄*, at the two atoms of one dimer (bare Ge and bare Ge) on Ge(001)-2×1", "sort": "addition to dangling bonds", "process": "epitaxy on Ge from the vapour, or its doping, pretreatment or contamination", "equation": "C₂H₄(g) → C₂H₄*", "surface": "Ge(001)-2×1: rows of dimers, eight to a cell. It is clean. The site is the two atoms of one dimer (Ge and Ge), which are bare. In the equation, * marks a group on the surface.", "molecules": ["ethylene"], "series": [{"series": "addition to dangling bonds, as the reaction changes (crystal: Ge; face: (001)-2×1; cover of the other sites: none; at the two atoms of one dimer (bare Ge and bare Ge))", "what_changes": "the reaction", "here": "C₂H₄(g) → C₂H₄*"}, {"series": "addition to dangling bonds, as the crystal changes (reaction: C₂H₄(g) → C₂H₄*; face: (001)-2×1; cover of the other sites: none; site: the two atoms of one dimer)", "what_changes": "the crystal", "here": "Ge, at the two atoms of one dimer (bare Ge and bare Ge)"}, {"series": "addition to dangling bonds, as the cover of the other sites changes (reaction: C₂H₄(g) → C₂H₄*; crystal: Ge; face: (001)-2×1; at the two atoms of one dimer (bare Ge and bare Ge))", "what_changes": "the cover of the other sites", "here": "none"}, {"series": "addition to dangling bonds, as the site changes (reaction: C₂H₄(g) → C₂H₄*; crystal: Ge; face: (001)-2×1; cover of the other sites: none)", "what_changes": "the site", "here": "at the two atoms of one dimer (bare Ge and bare Ge)"}], "method": {"slab": "The slab has 7 atomic layers, and was built at the bulk's r²SCAN+rVV10 lattice constants. Its lowest two layers are held, as is the underside's ending of H. The top's reconstruction and cover were chosen, and weren't tested against others. For this record DFT relaxed all but the 64 held atoms of the slab's 144 (Ge₁₁₂H₃₂), in a periodic cell of 16.00 by 16.00 Å at 90° (2.56 nm²) that is 25 Å high.", "dft": "Plane-wave PAW DFT in our DFT code, with a cutoff of 510 eV (around which the plane waves fade out), the single k-point (0.25, 0.25), Gaussian smearing of 0.02 eV and a dipole correction. Each gas is one molecule in a box, at the same cutoff. Structures were converged on r²SCAN+rVV10's own forces, to 0.03 eV/Å unless a doubt says otherwise, by our optimiser, in which a learned potential only chooses the next point. Each energy is then a single point with a search for lower electronic states, magnetic ones included. The values in HSE06-D3(BJ), rev-vdW-DF2 and RPBE are such single points on r²SCAN+rVV10's structures, and not those methods' own minima or saddles. RPBE has no dispersion term, so can put a state that dispersion binds, as it does a large adsorbed molecule, far too high.", "search": "Paths were searched with the potential PET-MAD (PET-MAD-S 1.6, learned from r²SCAN without spin), with D3(BJ) added. From 1 choice of reacting atoms it relaxed 124 poses with the bonds half made, tried to climb from 8 of them to saddles, and drove the bonds from 10 other starts, and found 13 paths, repeats included. One of the lowest paths was then tried in DFT. Each saddle has a negative curvature in DFT, and was followed down on both sides. A lower path, or another reaction altogether, may exist. Any barrier between the gas and the path's start wasn't searched for in DFT.", "zero_point_terms": "They are harmonic, from the vibrations of 12 atoms at and around the reacting bonds, with all the others held. Each is for r²SCAN+rVV10's own states, and needn't suit a method whose value is between others.", "warnings": "The optimiser's points go through the program's interface for dynamics, which can warn of a trajectory's energy whenever the search jumps to an unrelated structure. A real change of electronic state at a given structure shows against its single point, and is then listed as a doubt."}, "known_errors": ["This sort of step missed our check against measurements. Against the measured activation energy of acetylene's sticking on Si(001), with zero-point terms added and the lowest of our mechanisms, r²SCAN+rVV10 was 0.50 eV too low (311% of its size). On the same structures the error was 0.48 eV (302%) in HSE06-D3(BJ), 0.41 eV (255%) in rev-vdW-DF2, 0.01 eV (6%) in RPBE. An apparent activation energy of sticking is only a rough measure of the saddle's energy from the gas.", "In 94 random steps of this kind, a second search with two to four times the tries found a path more than 0.1 eV lower, or one with no barrier, in 6, where barriers averaged 1.0 eV. Six slower ones hadn't ended, and neither search can find a mechanism that wasn't among its routes.", "On our structures, mostly of non-metals, VASP's single points repeated 133 of r²SCAN+rVV10's barriers to 0.008 eV on average (1% of their mean size), and 159 reaction energies to 0.012 eV (1%). A finer k-mesh moved such values by under 0.01 eV on average (under 1%), and by 0.17 eV at most.", "Energies are electronic ones, extrapolated to no smearing, with no zero-point, thermal or entropy terms and no spin–orbit coupling. They hold for this slab and coverage, and the slab's size wasn't varied for this case."], "reacting_bonds": {"site_and_mechanism": "one C atom bonds to each site", "bonds_to_form": ["C145–Ge11", "C146–Ge12"]}, "outcome": "One saddle was found on the path.", "values": [{"quantity": "barrier", "definition": "The energy of the saddle less that of the path's start.", "eV": {"r²SCAN+rVV10": 0.31, "HSE06-D3(BJ)": 0.37, "rev-vdW-DF2": 0.32, "RPBE": 0.27}, "agreement": "The slab's 3 methods with dispersion span 0.06 eV, or 19% of r²SCAN+rVV10's value.", "zero_point_term_to_add_eV": {"r²SCAN+rVV10": -0.02}}, {"quantity": "saddle's energy from the gas", "definition": "The energy of the saddle less that of the reactants apart. It's negative where the saddle lies below the gas's level.", "eV": {"r²SCAN+rVV10": -0.44, "HSE06-D3(BJ)": -0.37, "rev-vdW-DF2": -0.26, "RPBE": 0.21}, "agreement": "The slab's 3 methods with dispersion agree on the sign, and span 0.18 eV, or 41% of r²SCAN+rVV10's value. RPBE, without dispersion, has the opposite sign to r²SCAN+rVV10.", "zero_point_term_to_add_eV": {"r²SCAN+rVV10": 0.05}}, {"quantity": "reverse barrier", "definition": "The energy of the saddle less that of the path's end.", "eV": {"r²SCAN+rVV10": 0.99, "HSE06-D3(BJ)": 1.06, "rev-vdW-DF2": 0.77, "RPBE": 0.77}, "agreement": "The slab's 3 methods with dispersion span 0.29 eV, or 29% of r²SCAN+rVV10's value.", "zero_point_term_to_add_eV": {"r²SCAN+rVV10": -0.04}}, {"quantity": "adsorption energy", "definition": "The energy of the path's start less that of the reactants apart. It's negative where the gas binds, before it reacts. Only places near the reacting sites were searched.", "eV": {"r²SCAN+rVV10": -0.74, "HSE06-D3(BJ)": -0.73, "rev-vdW-DF2": -0.58, "RPBE": -0.06}, "agreement": "The slab's 3 methods with dispersion agree on the sign, and span 0.16 eV, or 22% of r²SCAN+rVV10's value. RPBE, without dispersion, has the same sign as r²SCAN+rVV10.", "zero_point_term_to_add_eV": {"r²SCAN+rVV10": 0.06}}, {"quantity": "reaction energy", "definition": "The energy of the path's end less that of the reactants apart. It's negative where the step releases energy. The product is the minimum in which this path ends, and may not be the lowest.", "eV": {"r²SCAN+rVV10": -1.42, "HSE06-D3(BJ)": -1.43, "rev-vdW-DF2": -1.03, "RPBE": -0.55}, "agreement": "The slab's 3 methods with dispersion agree on the sign, and span 0.40 eV, or 28% of r²SCAN+rVV10's value. RPBE, without dispersion, has the same sign as r²SCAN+rVV10.", "zero_point_term_to_add_eV": {"r²SCAN+rVV10": 0.09}}], "rate_constants": {"about": "log₁₀ of rates in s⁻¹ over one saddle at one site, by harmonic transition-state theory. Each takes its method's energies, and r²SCAN+rVV10's quantum vibrations of the atoms that the zero-point terms cover, with those under 50 cm⁻¹ raised to that. The spread is that of the methods with dispersion. It isn't the whole error, since tunnelling, other paths, anharmonic motion and the other atoms' entropy are left out. None is given where a barrier is too low for the theory, or from a molecule that the method binds by under 3kT. They haven't been checked against measurements, and aren't rates of growth or etching.", "tables": [{"of": "From the gas over the saddle. It's for a free site and an ideal gas at 1 Torr, and holds while adsorbed molecules mostly desorb again. None is given where they would mostly fill the site.", "rates": [{"celsius": 300, "log10_per_second": {"r²SCAN+rVV10": 4.9, "HSE06-D3(BJ)": 4.2, "rev-vdW-DF2": 3.3, "RPBE": -0.8}, "spread_in_decades": 1.6}, {"celsius": 400, "log10_per_second": {"r²SCAN+rVV10": 4.4, "HSE06-D3(BJ)": 3.9, "rev-vdW-DF2": 3.1, "RPBE": -0.5}, "spread_in_decades": 1.3}, {"celsius": 500, "log10_per_second": {"r²SCAN+rVV10": 4.1, "HSE06-D3(BJ)": 3.6, "rev-vdW-DF2": 2.9, "RPBE": -0.1}, "spread_in_decades": 1.2}]}, {"of": "From the path's start over the saddle. The molecule can desorb instead, so this doesn't rank gases by how readily they react.", "rates": [{"celsius": 300, "log10_per_second": {"r²SCAN+rVV10": 9.6, "HSE06-D3(BJ)": 9.1, "rev-vdW-DF2": 9.5, "RPBE": null}, "spread_in_decades": 0.5}, {"celsius": 400, "log10_per_second": {"r²SCAN+rVV10": 10.0, "HSE06-D3(BJ)": 9.6, "rev-vdW-DF2": 9.9, "RPBE": null}, "spread_in_decades": 0.4}, {"celsius": 500, "log10_per_second": {"r²SCAN+rVV10": 10.3, "HSE06-D3(BJ)": 9.9, "rev-vdW-DF2": 10.2, "RPBE": null}, "spread_in_decades": 0.4}]}, {"of": "Backwards from the path's end over the saddle.", "rates": [{"celsius": 300, "log10_per_second": {"r²SCAN+rVV10": 5.0, "HSE06-D3(BJ)": 4.3, "rev-vdW-DF2": 6.9, "RPBE": 6.9}, "spread_in_decades": 2.6}, {"celsius": 400, "log10_per_second": {"r²SCAN+rVV10": 6.3, "HSE06-D3(BJ)": 5.7, "rev-vdW-DF2": 7.9, "RPBE": 7.9}, "spread_in_decades": 2.2}, {"celsius": 500, "log10_per_second": {"r²SCAN+rVV10": 7.2, "HSE06-D3(BJ)": 6.7, "rev-vdW-DF2": 8.6, "RPBE": 8.7}, "spread_in_decades": 1.9}]}]}, "states": {"about": "All of these are r²SCAN+rVV10's, unless a key names another method. An atom's number is its place in the cell, and a bonded neighbour is any atom within about 1.3 times the sum of the covalent radii, which at a saddle can be a mere contact. Energies count from the surface before the step, with any arriving gas far away. An imaginary wavenumber is from DFT's curvature along a direction that the optimiser's model gave, so its size is a lower limit. Stiff vibrations are the harmonic ones above 1300 cm⁻¹, of the atoms around the reacting bonds alone. Bader's charges are left out where their basins were doubtful, and on a slab with covalent bonds between like atoms, where their signs can mislead. Löwdin's are on another scale, and are too positive by the electrons that their orbitals miss, as their mean shows. A slab's gap and edges are those of the whole thin slab at its k-points, surface states and underside included, so they aren't the material's own. Those points omit Γ, so they can overstate even the slab's gap, and serve only to compare states. Where a molecule has no bound empty level, its LUMO is a state of its box. The dipole is the whole cell's, and is positive where its positive end is on top.", "in_order": [{"state": "the surface before the step", "is": "a minimum", "bonded_neighbours_Å": {"Ge11": "Ge27 2.44, Ge23 2.44, Ge12 2.53", "Ge12": "Ge24 2.53, Ge28 2.53, Ge11 2.53"}, "loewdin_charges_e": {"Ge11": 0.2, "Ge12": -0.09, "mean of all atoms": 0.03}, "gap_eV": {"r²SCAN+rVV10": 0.72, "HSE06-D3(BJ)": 1.07}, "band_edges_from_the_vacuum_eV": {"r²SCAN+rVV10": {"highest_filled": -5.14, "lowest_empty": -4.41}, "HSE06-D3(BJ)": {"highest_filled": -5.23, "lowest_empty": -4.15}}, "dipole_e_Å": -0.1}, {"state": "the arriving gas", "is": "a molecule of C₂H₄", "stiff_vibrations_per_cm": [1384, 1472, 1683, 3119, 3139, 3196, 3226], "bonded_neighbours_Å": {"C145": "H147 1.08, H148 1.08, C146 1.32", "C146": "H150 1.08, H149 1.08, C145 1.32"}, "loewdin_charges_e": {"C145": -0.29, "C146": -0.29, "mean of all atoms": 0.04}, "homo_lumo_gap_eV": {"r²SCAN+rVV10": 6.24, "HSE06-D3(BJ)": 7.1}}, {"state": "the path's start", "is": "a minimum", "energy_eV": -0.74, "lengths_Å": {"C145–Ge11": 2.38, "C146–Ge12": 3.4}, "stiff_vibrations_per_cm": [1307, 1452, 1560, 3127, 3128, 3211, 3234], "bonded_neighbours_Å": {"Ge11": "C146 2.35, C145 2.38, Ge27 2.47, Ge23 2.47, Ge12 2.65", "Ge12": "Ge28 2.54, Ge24 2.54, Ge11 2.65", "C145": "H147 1.08, H148 1.08, C146 1.37, Ge11 2.38", "C146": "H150 1.08, H149 1.08, C145 1.37, Ge11 2.35"}, "loewdin_charges_e": {"Ge11": 0.21, "Ge12": -0.09, "C145": -0.24, "C146": -0.26, "mean of all atoms": 0.03}, "gap_eV": {"r²SCAN+rVV10": 0.74, "HSE06-D3(BJ)": 1.09}, "dipole_e_Å": 0.21, "other_bonds_since_the_reactants": "Ge11–C146 formed"}, {"state": "the saddle", "is": "a saddle", "energy_eV": -0.44, "lengths_Å": {"C145–Ge11": 2.19, "C146–Ge12": 2.79}, "imaginary_wavenumber_per_cm": 156, "stiff_vibrations_per_cm": [1446, 1520, 3098, 3146, 3185, 3246], "bonded_neighbours_Å": {"Ge11": "C145 2.19, Ge27 2.47, Ge23 2.47, Ge12 2.55", "Ge12": "Ge24 2.51, Ge28 2.51, Ge11 2.55", "C145": "H147 1.09, H148 1.09, C146 1.39, Ge11 2.19", "C146": "H150 1.08, H149 1.08, C145 1.39"}, "loewdin_charges_e": {"Ge11": 0.24, "Ge12": -0.11, "C145": -0.39, "C146": -0.2, "mean of all atoms": 0.03}, "gap_eV": {"r²SCAN+rVV10": 0.77, "HSE06-D3(BJ)": 1.11}, "dipole_e_Å": 0.23}, {"state": "the path's end", "is": "a minimum", "energy_eV": -1.42, "lengths_Å": {"C145–Ge11": 2.03, "C146–Ge12": 2.02}, "stiff_vibrations_per_cm": [1432, 1443, 3044, 3057, 3099, 3121], "bonded_neighbours_Å": {"Ge11": "C145 2.03, Ge23 2.45, Ge27 2.45, Ge12 2.46", "Ge12": "C146 2.02, Ge28 2.45, Ge24 2.45, Ge11 2.46", "C145": "H147 1.09, H148 1.09, C146 1.54, Ge11 2.03", "C146": "H150 1.09, H149 1.09, C145 1.54, Ge12 2.02"}, "loewdin_charges_e": {"Ge11": 0.2, "Ge12": 0.24, "C145": -0.46, "C146": -0.46, "mean of all atoms": 0.03}, "gap_eV": {"r²SCAN+rVV10": 0.76, "HSE06-D3(BJ)": 1.11}, "dipole_e_Å": 0.1}]}, "structures": {"about": "Positions in Å of the reacting groups and the atoms that hold them, with the vacuum along +z. The slab is periodic in its plane, so two bonded atoms may be printed a cell apart. The minima and saddles are r²SCAN+rVV10's.", "the path's start": "Ge11 8.82 8.00 15.11; Ge12 11.37 8.00 15.78; Ge23 8.12 5.86 14.08; Ge24 11.88 6.14 14.12; Ge27 8.12 10.14 14.08; Ge28 11.88 9.86 14.12; C145 7.17 8.00 16.83; C146 8.40 8.00 17.42; H147 6.63 7.07 16.64; H148 6.63 8.92 16.64; H149 8.87 7.08 17.73; H150 8.87 8.93 17.73", "the saddle": "Ge11 8.82 8.00 15.12; Ge12 11.31 8.00 15.65; Ge23 8.10 5.88 14.09; Ge24 11.90 6.11 14.11; Ge27 8.10 10.12 14.09; Ge28 11.91 9.89 14.11; C145 8.19 8.00 17.23; C146 9.48 7.99 17.75; H147 7.62 7.07 17.27; H148 7.62 8.92 17.28; H149 9.97 7.07 18.05; H150 9.97 8.91 18.05", "the path's end": "Ge11 8.66 8.00 15.23; Ge12 11.12 8.00 15.25; Ge23 8.08 5.89 14.13; Ge24 11.93 6.01 14.09; Ge27 8.08 10.11 14.13; Ge28 11.93 9.99 14.09; C145 9.15 8.00 17.21; C146 10.68 8.00 17.23; H147 8.72 7.11 17.67; H148 8.71 8.88 17.68; H149 11.11 7.12 17.70; H150 11.10 8.89 17.70"}, "run_times": ["relaxations with the learned potential PET-MAD and D3(BJ) (144 atoms): 27 s on 8 vCPUs (AMD EPYC).", "r²SCAN+rVV10 relaxation in our DFT code, with the learned potential PET-MAD choosing the steps, 3 runs (144 to 150 atoms): 69 to 135 s each on 16 vCPUs (AMD EPYC).", "r²SCAN+rVV10 single point in our DFT code, with a search for lower electronic states, 6 runs (144 to 150 atoms): 153 to 554 s each on 16 vCPUs (AMD EPYC, Intel Xeon).", "search for the step's paths with the learned potential PET-MAD and D3(BJ) (150 atoms): 2,502 s on 16 vCPUs (AMD EPYC).", "r²SCAN+rVV10 relaxation of a molecule in our DFT code, with the learned potential PET-MAD choosing the steps (6 atoms): 15 s on 8 vCPUs (AMD EPYC).", "r²SCAN+rVV10 single point of a molecule in our DFT code, with a search for lower electronic states (6 atoms): 28 s on 8 vCPUs (AMD EPYC).", "r²SCAN+rVV10 search for saddles and their ends in our DFT code, with the learned potential PET-MAD choosing the steps (150 atoms): 791 s on 16 vCPUs (AMD EPYC).", "rev-vdW-DF2 single point of a molecule in our DFT code, with a search for lower electronic states (6 atoms): 9 s on 8 vCPUs (AMD EPYC).", "RPBE single point of a molecule in our DFT code, with a search for lower electronic states (6 atoms): 5 s on 8 vCPUs (AMD EPYC).", "HSE06-D3(BJ) single point of a molecule in our DFT code, with a search for lower electronic states (6 atoms): 13 s on 8 vCPUs (AMD EPYC).", "rev-vdW-DF2 single point in our DFT code, with a search for lower electronic states (144 atoms): 121 s on 16 vCPUs (AMD EPYC).", "RPBE single point in our DFT code, with a search for lower electronic states (144 atoms): 123 s on 16 vCPUs (AMD EPYC).", "HSE06-D3(BJ) single point in our DFT code, with a search for lower electronic states (144 atoms): 33 s on one H200.", "rev-vdW-DF2 single points on 3 structures in our DFT code, with a search for lower electronic states (150 atoms): 1,050 s on 16 vCPUs (Intel Xeon).", "RPBE single points on 3 structures in our DFT code, with a search for lower electronic states (150 atoms): 1,140 s on 16 vCPUs (Intel Xeon).", "a run of our DFT code that needed more memory (150 atoms): 2,114 s on 16 vCPUs (Intel Xeon Platinum 8259CL).", "HSE06-D3(BJ) single points on 3 structures in our DFT code, with a search for lower electronic states (150 atoms): 5,335 s on 32 vCPUs (AMD EPYC).", "r²SCAN+rVV10 force constants by finite differences in our DFT code, 4 runs (144 to 150 atoms): 751 to 3,123 s each on 16 vCPUs (AMD EPYC, AMD EPYC 9R45, Intel Xeon).", "r²SCAN+rVV10 force constants by finite differences in our DFT code (6 atoms): 66 s on 8 vCPUs (AMD EPYC)."]}